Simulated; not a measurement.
{"formula": "YGa2Si", "space_group": "P4/mmm", "property": "orbital make-up of the electronic states", "method": {"name": "r²SCAN, with Löwdin's projections of the states", "program": "our DFT code", "known_error": "In our tests on 61 crystals, our DFT code and VASP agreed within 0.05 eV on a centre and 1 point on a share nine times in ten, but another choice of orbitals often changes a share by 10 to 60% of itself, and typically moves a centre by 0.1 eV, or by 0.3 for an early metal's d and 0.7 for a metal's p."}, "notes": ["Our DFT code projects the states on free atoms' orbitals, made orthogonal by Löwdin's method, and our own script averages over energy, so counts and shares are approximate.", "A shell's centre is the mean energy of the middle 80% of its filled states, over all its element's atoms, and its marks are the means around their 10% and 90% points. Its count includes its share of the bonds, so a formally empty shell has one too.", "Energies are from the Fermi level, and states are counted down to −17 eV. A shell may have gaps between its marks, so its centre is a mean and needn't be a level. Weight in a distant band can pull a mark far out, and the centre too.", "Densities of states are of both spins, and are converged to about 5%, except beside narrow peaks and in dips. Those at the Fermi level are averaged over about 0.1 eV, so beside a steep edge they take in its tail.", "The rest of the states lies in shells that aren't named, such as most elements' outer s, or in no orbital, as between the atoms. Most metals' empty p shells aren't projected on, so their neighbours' counts and shares take in part of that weight.", "The d shell of Y is wide enough to take in part of the neighbours' states, so its weight in the filled states and at the Fermi level can be too high."], "structure": {"cell": {"a": 4.156, "c": 4.351}, "sites": [["Y", "1a", 0, 0, 0], ["Ga", "2e", 0, 0.5, 0.5], ["Si", "1c", 0.5, 0.5, 0]], "relaxed_in": "r²SCAN", "starting_structure": "a calculated one from the Alexandria database"}, "values": {"filled_shells": {"Y 4d": {"electrons_per_atom": 2.5, "centre_eV": -3.17, "lower_mark_eV": -7.4, "upper_mark_eV": -0.7}, "Ga 4s": {"electrons_per_atom": 1.2, "centre_eV": -6.15, "lower_mark_eV": -9.7, "upper_mark_eV": -1.7}, "Ga 4p": {"electrons_per_atom": 1.9, "centre_eV": -3.68, "lower_mark_eV": -8.7, "upper_mark_eV": -0.8}, "Si 3p": {"electrons_per_atom": 2.6, "centre_eV": -3.15, "lower_mark_eV": -7.1, "upper_mark_eV": -0.9}}, "states_at_the_fermi_level_per_eV_per_atom": 0.38, "mean_states_per_eV_per_atom_in_ranges_from_the_fermi_level": {"−1.5 to 0 eV": 0.36, "−0.3 to 0 eV": 0.36, "0 to 0.3 eV": 0.42, "0 to 1.5 eV": 0.4}, "shares_at_the_fermi_level_percent": {"Ga 4p": 36, "Y 4d": 24, "Si 3p": 19, "Ga 4s": 12, "the rest": 9}, "states_at_the_fermi_level_per_eV_per_atom_of_its_element": {"Y 4d": 0.36, "Ga 4s": 0.091, "Ga 4p": 0.28, "Si 3p": 0.29}}, "ground_state": {"method": "r²SCAN", "program": "our DFT code", "energy_above_hull_meV_per_atom": 174, "magnetic_order": "none"}, "notes_on_the_results": {"notes": ["Within 1.5 eV of the Fermi level the density of states, per eV and atom and averaged over about 0.1 eV, is highest (0.48) at +1.45 eV. Within 1.5 eV of the Fermi level it is lowest (0.28) at −1.40 eV."]}, "run_times": {"this_property": ["Our DFT code, r²SCAN single point with density of states (4 atoms, 648 k-points, 3,840-point k-mesh for the density of states): 18 s on 4 vCPUs (Intel Xeon)."]}}